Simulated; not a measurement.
{"reaction": "SeMe(iBu) → SeMe + iBu", "what": "Loss of iBu from isobutyl(methyl)selenium as a radical, in the gas", "ligands": {"Me": "methyl", "iBu": "isobutyl"}, "about": "Each species is calculated as one uncharged molecule in vacuum, in its lowest form found, whatever its form in a real solid, liquid or vapour. Molecules are chosen to fill series, and some have never been made.", "series": ["Loss of iBu from MMe(iBu) as a radical, in the gas", "Loss of X from SeMeX as a radical, in the gas", "Loss of iBu from Se(iBu)Z as a radical, in the gas"], "method": {"program": "The DFT code, in Gaussian basis sets, with all electrons and scalar relativity (X2C).", "structures": "Shapes, conformers and spins were searched with the learned potential OrbMol-v2. The lowest few of each spin were then relaxed in PBE0-D3(BJ), which also gave the harmonic vibrations. That used x2c-TZVPPall on C and H, and the energies' basis on other atoms.", "energies": "Single points on those structures, each with a search for lower electronic states, in x2c-TZVPPall (quadruple zeta from K on) with added diffuse functions, and with no counterpoise correction. Open shells are unrestricted, and so is a singlet where that lowers it. Each species has the spin that is lowest in ωB97M-V, which is the main method. ωB97M(2) is a double hybrid.", "CCSD(T)": "On restricted Hartree–Fock orbitals, in x2c-TZVPPall, plus MP2's change on going to x2c-QZVPPall with added diffuse functions. Hf to Hg instead have cc-pwCVTZ-PP and cc-pwCVQZ-PP, with core potentials. The valence is correlated, with any shells just under it, and the rest is frozen. It isn't extrapolated to a complete basis.", "thermal_terms": "An ideal gas at 1 bar, of rigid rotors with PBE0-D3(BJ)'s unscaled harmonic vibrations. The entropy of modes under about 100 cm⁻¹ is damped by Grimme's formula. Only one conformer counts, so entropies and free energies of floppy molecules are rough. All the methods share these terms, and the spin–orbit shift.", "charges_and_bond_orders": "Intrinsic charges and spin populations come from the DFT code's own form of intrinsic atomic orbitals, and bond orders are Wiberg–Mayer indices in similar orbitals.", "spin_orbit_coupling": "Only degenerate radicals' first-order lowering is counted, from their PBE0 orbitals, or for a free atom from the DFT code's built-in PBE atom."}, "check_against_measurements": "On 36 measured main-group bond enthalpies (nearly all to H, halogens or alkyls, and none of them to Ga or In), ωB97M-V is off by a mean of 10 kJ/mol (3.1%), and passes the marks that were set beforehand. Its changes between like molecules are 18% off, and 40 of the 40 clear ones have the right sign. The other methods' mean errors are PBE0-D3(BJ) 4.7% on 39, r²SCAN-D4 5.4% on 39, ωB97M(2) 3.3%, CCSD(T) 3.3% on 38. Cases that the two ωB97M functionals were probably fitted to don't count for those.", "check_of_the_search": "Of 139 random reactions that were searched again, with 2.5 times the effort and other random starts, 0 of 263 species and 2 of 32 saddles came out over 4 kJ/mol lower. The largest fall in a barrier was 41 kJ/mol (13%). The reaction enthalpies moved by a mean of 0.1 kJ/mol (0.04%). That leaves out 1 whose repeat hadn't ended.", "products_less_reactants": {"enthalpy_at_298_K_kJ_per_mol": {"ωB97M-V": 255.4, "PBE0-D3(BJ)": 254.0, "r²SCAN-D4": 238.5, "ωB97M(2)": 266.7, "CCSD(T)": 262.4}, "agreement": "The 5 values agree on its sign. They span 28 kJ/mol, or 11% of ωB97M-V's.", "its_parts_kJ_per_mol": {"ωB97M-V electronic energy": 283.1, "spin–orbit shift": -10.4, "PBE0-D3(BJ) zero-point energy": -20.6, "heating to 298 K": 3.2}, "PBE0-D3(BJ)_entropy_at_298_K_J_per_mol_K": 175, "ωB97M-V_Gibbs_energy_at_1_bar_kJ_per_mol": {"298 K": 203, "500 K": 166, "700 K": 129}, "D3(BJ)_dispersion's_part_of_PBE0's_value_kJ_per_mol": 12.7}, "the_broken_bond_in_PBE0-D3(BJ)": {"ligand": "iBu", "distances_Å": {"Se–C": 1.95}, "bond_order": 0.99, "relaxed_force_constant_N_per_m": 249, "ligand's_intrinsic_charge_e": -0.06, "ligand's_Bader_charge_e": -0.07, "electronic_energy_to_part_the_unrelaxed_fragments_kJ_per_mol": 311, "their_relaxation_afterwards_kJ_per_mol": {"the rest": 0, "the ligand": -30}}, "ceilings_on_the_rate": {"method": "A rough ceiling, as no path was searched: the equilibrium constant, times the rate at which the two products would rejoin if every collision of hard spheres 5 Å across did so, and at most kT/h. A barrier to rejoining, a change of spin or the need to line up makes the real rate lower, perhaps by powers of ten. It's the forward rate alone, in the high-pressure limit, so a small molecule at a reactor's pressure can be far slower, and a surface far faster. The rates aren't checked against measurements, and an error of 10 kJ/mol changes one 8-fold at 300 °C. The methods share their entropies, whose error can be tenfold too, and isn't in the spread.", "200 °C": {"log10_of_the_rate_per_s": {"ωB97M-V": -9.1, "PBE0-D3(BJ)": -8.9, "r²SCAN-D4": -7.2, "ωB97M(2)": -10.3, "CCSD(T)": -9.9}, "spread_across_methods_in_powers_of_ten": 3.1, "in_ωB97M-V": {"set_by": "the products' parting", "ΔH_kJ_per_mol": 256, "log10_of_the_prefactor_of_exp(−ΔH/RT)_per_s": 19.1}}, "300 °C": {"log10_of_the_rate_per_s": {"ωB97M-V": -4.1, "PBE0-D3(BJ)": -4.0, "r²SCAN-D4": -2.6, "ωB97M(2)": -5.2, "CCSD(T)": -4.8}, "spread_across_methods_in_powers_of_ten": 2.6, "in_ωB97M-V": {"set_by": "the products' parting", "ΔH_kJ_per_mol": 255, "log10_of_the_prefactor_of_exp(−ΔH/RT)_per_s": 19.1}}, "400 °C": {"log10_of_the_rate_per_s": {"ωB97M-V": -0.7, "PBE0-D3(BJ)": -0.6, "r²SCAN-D4": 0.6, "ωB97M(2)": -1.5, "CCSD(T)": -1.2}, "spread_across_methods_in_powers_of_ten": 2.2, "in_ωB97M-V": {"set_by": "the products' parting", "ΔH_kJ_per_mol": 255, "log10_of_the_prefactor_of_exp(−ΔH/RT)_per_s": 19.1}}}, "species": [{"species": "SeMe(iBu)", "name": "isobutyl(methyl)selenium", "formula": "C5H12Se", "spin": "singlet", "starts_relaxed": {"by the learned potential": 32, "by DFT, until clearly higher": 3}, "in_PBE0-D3(BJ)": {"bonds_to_the_centre": [{"ligand": "Me", "count": 1, "distances_Å": {"Se–C": 1.941}, "bond_order": 1.02, "relaxed_force_constant_N_per_m": 265, "ligand's_intrinsic_charge_e": -0.08}, {"ligand": "iBu", "count": 1, "distances_Å": {"Se–C": 1.95}, "bond_order": 0.99, "relaxed_force_constant_N_per_m": 249, "ligand's_intrinsic_charge_e": -0.06}], "angles_degrees": {"C–Se–C": [97]}, "centre's_charge_e": {"intrinsic": 0.13, "Bader": 0.17}, "dipole_moment_D": 1.57, "highest_filled_level_eV": -5.97, "orbital_gap_eV": 5.75, "zero_point_energy_kJ_per_mol": 419.2, "entropy_at_298_K_J_per_mol_K": 393, "strongest_harmonic_infrared_bands_[cm⁻¹,km/mol]": [[3035, 27], [3039, 32], [3062, 40], [3109, 23], [3117, 70]], "atoms_Å": "Se 0.000 0.000 0.000; C 1.128 1.440 0.648; H 2.115 1.399 0.192; H 1.207 1.391 1.733; H 0.641 2.372 0.364; C 2.102 -2.298 -1.405; C 2.349 -1.782 0.003; C 3.162 -2.780 0.817; C 1.046 -1.475 0.728; H 3.043 -2.472 -1.929; H 1.557 -3.246 -1.373; H 1.511 -1.588 -1.986; H 2.926 -0.853 -0.066; H 4.112 -3.003 0.327; H 2.617 -3.722 0.928; H 3.378 -2.400 1.818; H 1.225 -1.243 1.780; H 0.377 -2.339 0.693"}}, {"species": "SeMe", "name": "methylselenium", "formula": "CH3Se", "spin": "doublet", "⟨S²⟩_in_ωB97M-V": 0.753, "starts_relaxed": {"by the learned potential": 16, "by DFT, until clearly higher": 3}, "in_PBE0-D3(BJ)": {"bonds_to_the_centre": [{"ligand": "Me", "count": 1, "distances_Å": {"Se–C": 1.932}, "bond_order": 1.06, "relaxed_force_constant_N_per_m": 264, "ligand's_intrinsic_charge_e": -0.04}], "centre's_charge_e": {"intrinsic": 0.04, "Bader": 0.06}, "centre's_intrinsic_spin_population": 0.99, "dipole_moment_D": 1.49, "highest_filled_level_eV": -6.3, "orbital_gap_eV": 2.54, "zero_point_energy_kJ_per_mol": 92.3, "entropy_at_298_K_J_per_mol_K": 254, "strongest_harmonic_infrared_bands_[cm⁻¹,km/mol]": [[520, 29], [1366, 6], [1459, 12], [3056, 5], [3144, 7]], "atoms_Å": "Se 0.000 0.000 0.000; C -0.362 -0.458 -1.841; H -1.317 -0.046 -2.160; H 0.434 0.002 -2.432; H -0.327 -1.535 -1.984"}}, {"species": "iBu", "name": "isobutyl radical", "formula": "C4H9", "smiles": "[CH2]C(C)C", "spin": "doublet", "⟨S²⟩_in_ωB97M-V": 0.753}], "run_times": ["search over shapes, conformers and spins, with the learned potential OrbMol-v2, 3 runs (5 to 18 atoms): 17 to 78 s each on 4 vCPUs (AMD EPYC).", "PBE0-D3(BJ) relaxations and vibrations, in the DFT code (18 atoms): 188 s on 8 vCPUs (AMD EPYC).", "single points in four functionals, with PBE0's charges and bond orders, in the DFT code (18 atoms): 91 s on 8 vCPUs (AMD EPYC).", "PBE0-D3(BJ) relaxations and vibrations, in the DFT code, 2 runs (5 to 13 atoms): 43 to 79 s each on 4 vCPUs (AMD EPYC).", "single points in four functionals, with PBE0's charges and bond orders, in the DFT code, 2 runs (5 to 13 atoms): 34 to 35 s each on 4 vCPUs (AMD EPYC).", "CCSD(T) in a triple-zeta basis, and MP2 in a quadruple-zeta one, in the DFT code (18 atoms): 217 s on 16 vCPUs (AMD EPYC).", "CCSD(T) in a triple-zeta basis, and MP2 in a quadruple-zeta one, in the DFT code (5 atoms): 53 s on 4 vCPUs (AMD EPYC).", "CCSD(T) in a triple-zeta basis, and MP2 in a quadruple-zeta one, in the DFT code (13 atoms): 80 s on 8 vCPUs (AMD EPYC).", "PBE0-D3(BJ) single points of the two unrelaxed fragments, in the DFT code (5 atoms): 8 s on 4 vCPUs (AMD EPYC)."]}